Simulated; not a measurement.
{"formula": "Fe3Sn7", "space_group": "Im-3m", "property": "magnetic ground state among collinear orders", "method": {"name": "r²SCAN", "program": "dft", "known_error": "On metals of V to Ni other than oxides and halides in our tests, it told rightly whether a magnet has a net moment or is an antiferromagnet in 82 of 96, made strong magnets' net moments 14% too large on average, and gave moments to 13 of 22 that have no magnetic order. Its competing phases and elements may have used any of our builds. Put on one zero, their energies agreed within 0.13 meV per atom in nine of ten, but about one magnetic run in fifty ended in another state."}, "notes": ["The moments are spins alone, and a site's is that within a sphere whose radius is about 0.4 of its atom's shortest bond.", "A label such as Sn1 counts that element's sites, in the structure's order.", "The values with spin–orbit coupling rest on a further run, with no atom moved and the spins started along c. All the others leave it out.", "r²SCAN puts the magnetic metals Cr, Fe and Co too low in energy beside many of their compounds, so one that has been made can seem unstable, most of all where that element is among its competing phases. r²SCAN puts grey tin, the reference for Sn, about 0.1 eV per atom too far below white tin, the metal (against the real difference in Mehl et al., arXiv:2010.07168). So a metal's formation energy can be about 0.1 eV too high for each Sn atom, as our fit to measured intermetallics also finds, with a wide scatter. That changes its energy above the hull only where elemental Sn is a competing phase.", "Plain r²SCAN's moments in the antiferromagnetic metals that we tested were about right where the measured ones are large, but 1 to 2 μB too high where those are about 2 μB or less. Plain r²SCAN also gives moments, small or large, to many metals that have no magnetic order."], "caution": "Some of these results are doubtful; see the notes after them.", "structure": {"cell": {"a": 9.434}, "sites": [["Fe", "12e", 0.363, 0, 0], ["Sn", "12d", 0.25, 0, 0.5], ["Sn", "16f", 0.1623, 0.1623, 0.1623]], "relaxed_in": "r²SCAN", "starting_structure": "a calculated one from the Alexandria database"}, "values": {"magnetic_order": "antiferromagnetic", "kind_of_order_is_decided_in_this_method": true, "net_moment_μB_per_formula_unit": 0.0, "site_moments_μB": {"Fe": [2.57, -2.57, 2.44, -2.44], "Sn1": [0.04, -0.04, 0.0]}, "with_spin_orbit": {"sizes_of_spin_moments_μB": {"Fe": {"from": 2.43, "to": 2.55}}}, "without_it_on_the_same_k_points": {"sizes_of_spin_moments_μB": {"Fe": {"from": 2.43, "to": 2.55}}}, "list_of_orders": [{"order": "the ground state's order (spins opposed in none of the Fe–Fe pairs at 2.51 Å, 2/3 at 4.92 Å and 1/3 at 5.06 Å)", "energy_meV_per_magnetic_atom": -18.7}, {"order": "parallel spins", "energy_meV_per_magnetic_atom": 0}, {"order": "spins opposed in none of the Fe–Fe pairs at 2.51 Å, 2/3 at 4.92 Å and 2/3 at 5.06 Å", "energy_meV_per_magnetic_atom": 2.2}, {"order": "spins opposed in none of the Fe–Fe pairs at 2.51 Å, none at 4.92 Å and all at 5.06 Å", "energy_meV_per_magnetic_atom": 11.4}, {"order": "spins opposed in all of the Fe–Fe pairs at 2.51 Å, 2/3 at 4.92 Å and half at 5.06 Å", "energy_meV_per_magnetic_atom": 88}]}, "ground_state": {"method": "r²SCAN", "program": "dft", "energy_above_hull_meV_per_atom": 228}, "notes_on_the_results": {"notes": ["By their coarse meshes of k-points, the list's energies can be several meV off.", "Spins are parallel out to 2.58 Å, and opposed in 2/3 of the Fe–Fe pairs at 4.84 Å and in 1/3 at 5.06 Å. The spins form (100) layers 1.3 to 2.1 Å apart, three up and three down.", "This is the lowest state found from 12 collinear starts. The list's distances and energies, per Fe, are from rougher runs with fewer k-points, on the structure relaxed from parallel spins. With the two compared states relaxed and with the full k-points, this state lies 30 meV per Fe below parallel spins. The list leaves out further states, from +43 up.", "By our own fit to the orders' energies, the couplings compete. So a non-collinear order, which this search leaves out, may be lower.", "In its magnetic order, a distortion strains the crystal by up to 0.3% and shifts atoms by up to 0.02 Å, which is averaged out in the structure that is given."]}}